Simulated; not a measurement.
{"material": "amorphous SiO₂/largely crystalline HfO₂ with an oxide layer of Li, at 3.6×10¹⁴ cations/cm²", "family": "thinner and thicker dipole layers between amorphous silica and largely crystalline hafnia", "design": {"dopant": "Li", "codopant": null, "share": 50, "cations": 4}, "added_cations_1e14_per_cm2": {"Li": 3.63}, "method": "Learned potentials made this structure. NEP89 quenched the two films, and PET-MAD relaxed them, and then, with every mass set to 25 u, melted the middle of the stack at 5000 K, held it at 3200 K for 4.5 ps, cooled it to 1400 K in 9 ps and then to 100 K, and relaxed it. r²SCAN at 500 eV (PAW, Γ point, dipole correction) then relaxed it for up to 12 steps, towards 0.12 eV/Å. Atoms tagged 0 stayed where the potentials put them, and those tagged 2 moved as one body. The undoped stacks' and crystalline oxides' values were calculated beforehand in the DFT code, with the same PAW files. A threshold shift is the vacuum step of a blank, which is the same stack with a layer of HfO₂, less this stack's. The blank's layer has as many cations as this one. What HSE06 adds to the blank is taken from a blank with eight. No cell was tested for whether bonds still join the silica to the hafnia.", "check_against_measurements": "At this dose the method failed its check. With La, Al and Y, mean shifts from the blank were 0.165 V off, where predicting no shift gives 0.166, though the three came out in the measured order. From the stack with no layer, which wasn't the check's zero, they were 0.05 V off. The measured values were interpolated or scaled from other doses, and the other elements and quantities are unchecked at this one. No measured shift was compared for Li.", "limits": "There is no silicon channel, gate metal or fixed charge, and the layer was put at the interface by hand. The potentials have no explicit long-range electrostatics. PET-MAD's energies favour large dipoles more than r²SCAN's do, so it probably exaggerates differences between layers. The slab's free faces can set its gap. The melt's height is fixed by an assumed volume for each oxide, which the added thickness mostly repeats.", "note": "This is one small glass. Its step scatters from glass to glass by 0.6 to 1.2 V, depending on the layer, so only the mean of many is a prediction. A state's shares are as the DFT code divides it among the atoms, and another division would give other shares.", "zero_of_the_shifts": "The blank only adds HfO₂ to HfO₂, which should shift nothing, yet its vacuum step lies 0.21 ± 0.05 V from that of the stack with no layer, for an unknown cause. So the zero of these shifts is unsure by about that much, and those from the blank were mostly more negative than the measured ones.", "threshold_shift_of_all_cells_V": {"mean": -0.721, "standard_error": 0.085, "cells": 127, "mean_from_the_stack_with_no_layer": -0.509}, "r2SCAN": {"vacuum_step_hafnia_less_silica_eV": -0.649, "slab_gap_eV": 4.063, "highest_filled_state_shares": {"Si": 0.0, "O": 0.96, "Hf": 0.04, "Li": 0.0}, "lowest_empty_state_shares": {"Si": 0.0, "O": 0.4, "Hf": 0.6, "Li": 0.0}, "threshold_shift_V": -0.282, "largest_force_left_eV_per_angstrom": 0.085, "dopants": {"Li": {"effective_coordination_number": 3.06, "oxygen_bond_angstrom": 1.98, "share_of_its_oxygens_on_Si": 0.55, "share_of_its_oxygens_on_Hf": 0.73}}, "Si_O_Si_bridges": 40, "oxygens_on_one_Si": 16, "O_O_bonds": 0}, "structure_from_the_learned_potentials": {"cell_angstrom": [10.5, 10.5, 27.0], "elements": "Si O Si O O Si Si O Si O O O O Si O Si O O O O Si O Si O O Si Si Si O O O O Si O O Si O O O Si O O O Si O Si O O O O O O O Si Si O O O O O O O Si Si Si O Si O O Si O O O Hf O O O Hf Hf O Hf O O O O O O O O O O Hf O O O Hf O O O Hf O O O O O Hf O O O Hf O Hf O Hf Hf O Hf O O O O O Hf Hf O Hf Hf O O O Hf O Hf Hf O O Hf O O O Hf O Hf Hf O Li Li Li O Li", "tags": "000011000110111111111010000111101010110101001101010011001110000000001100122111212212122122211111112122112221221221221211122211112212211221222111111111", "positions_angstrom": [[4.75, 7.036, 8.692], [2.42, 5.132, 5.946], [0.911, 1.338, 6.211], [9.968, 1.146, 5.442], [6.365, 0.875, 12.978], [7.252, 5.566, 9.385], [4.015, 5.354, 6.323], [6.361, 6.863, 8.902], [9.177, 10.267, 5.875], [10.212, 7.968, 9.804], [4.984, 2.753, 11.844], [8.077, 5.046, 8.044], [1.869, 3.902, 12.912], [3.182, 10.147, 9.984], [6.005, 4.674, 10.029], [0.825, 8.504, 12.812], [3.284, 4.414, 10.225], [10.346, 7.225, 12.549], [4.354, 0.448, 9.152], [2.281, 8.888, 9.356], [1.935, 4.753, 9.4], [4.184, 5.686, 7.932], [3.76, 8.808, 12.811], [8.884, 2.545, 8.156], [4.571, 6.675, 5.535], [6.017, 2.934, 6.298], [1.333, 4.062, 6.539], [8.792, 0.962, 16.358], [2.357, 7.912, 12.623], [7.678, 2.846, 11.818], [3.845, 9.684, 11.446], [9.097, 10.41, 7.515], [0.687, 3.557, 11.86], [2.568, 8.235, 5.554], [4.593, 5.283, 12.323], [8.727, 3.839, 7.183], [0.529, 9.848, 11.974], [6.588, 1.288, 10.125], [7.56, 3.459, 6.094], [8.176, 4.015, 12.769], [10.188, 4.301, 6.546], [8.366, 3.618, 14.348], [1.618, 2.688, 5.705], [0.97, 7.788, 8.907], [1.626, 6.298, 9.08], [0.591, 0.641, 11.014], [4.386, 8.223, 7.631], [0.393, 1.978, 11.929], [6.209, 0.022, 7.55], [9.864, 0.69, 9.936], [0.701, 8.116, 7.372], [10.209, 9.089, 5.354], [0.744, 4.252, 10.42], [4.618, 5.22, 10.693], [6.171, 10.5, 5.92], [0.667, 1.459, 7.81], [8.298, 6.067, 10.427], [5.028, 7.84, 13.058], [4.27, 6.792, 10.224], [5.818, 1.536, 5.459], [7.659, 10.104, 5.344], [1.819, 3.884, 8.061], [4.148, 8.184, 6.009], [5.887, 1.155, 8.66], [1.2, 8.951, 6.068], [4.926, 4.071, 5.906], [9.696, 1.158, 8.4], [5.078, 9.391, 5.419], [9.849, 4.218, 12.603], [6.339, 1.873, 11.686], [1.77, 10.483, 6.08], [5.759, 2.565, 7.869], [1.488, 6.632, 17.153], [4.295, 2.498, 21.231], [0.295, 9.502, 19.643], [4.016, 4.565, 17.451], [3.798, 1.672, 14.128], [7.478, 8.335, 16.234], [6.961, 7.748, 20.128], [9.246, 7.178, 16.579], [4.298, 5.997, 21.23], [3.152, 0.749, 21.653], [9.278, 1.268, 17.847], [5.594, 7.747, 21.601], [0.408, 5.574, 14.963], [0.297, 6.0, 19.643], [5.546, 9.501, 19.645], [1.231, 4.228, 18.03], [0.342, 4.248, 21.598], [8.071, 2.498, 19.84], [8.074, 5.999, 19.838], [2.532, 5.077, 16.338], [6.789, 7.594, 17.951], [7.727, 7.46, 14.406], [4.476, 0.719, 16.634], [5.394, 6.023, 17.595], [3.515, 9.504, 14.273], [3.675, 5.268, 14.63], [8.402, 4.249, 21.651], [10.311, 5.804, 17.611], [5.543, 2.5, 19.644], [3.154, 7.749, 21.652], [5.688, 3.26, 14.785], [9.388, 4.154, 16.613], [0.292, 2.497, 19.64], [9.547, 2.497, 21.227], [3.151, 4.249, 21.656], [2.042, 0.772, 10.342], [5.593, 4.247, 21.6], [9.55, 9.498, 21.231], [7.332, 1.717, 16.084], [9.546, 5.997, 21.228], [0.345, 0.75, 21.6], [7.244, 3.818, 16.112], [1.71, 4.249, 20.127], [2.824, 9.499, 19.841], [10.43, 3.631, 14.771], [5.546, 5.998, 19.643], [8.616, 9.906, 16.048], [6.348, 5.723, 15.754], [1.809, 0.967, 17.999], [8.404, 0.75, 21.655], [4.297, 9.499, 21.23], [6.96, 0.749, 20.129], [0.482, 8.706, 14.4], [4.048, 9.354, 16.168], [5.846, 6.23, 13.813], [1.615, 3.29, 15.795], [2.821, 2.499, 19.842], [2.824, 5.998, 19.841], [3.945, 3.441, 13.442], [5.594, 0.75, 21.602], [1.71, 0.748, 20.126], [9.758, 7.166, 14.534], [10.026, 1.718, 15.538], [8.072, 9.499, 19.847], [1.712, 7.748, 20.126], [5.911, 9.429, 15.533], [8.403, 7.746, 21.654], [0.344, 7.75, 21.599], [6.959, 4.248, 20.126], [6.81, 4.388, 17.952], [5.557, 1.158, 14.854], [0.533, 2.271, 17.525], [7.275, 5.325, 12.822], [4.068, 2.099, 18.054], [9.958, 6.451, 10.909], [8.419, 7.872, 9.732], [4.176, 7.458, 16.839], [2.651, 5.998, 13.122]]}, "structure_after_r2SCAN": {"cell_angstrom": [10.5, 10.5, 27.0], "elements": "Si O Si O O Si Si O Si O O O O Si O Si O O O O Si O Si O O Si Si Si O O O O Si O O Si O O O Si O O O Si O Si O O O O O O O Si Si O O O O O O O Si Si Si O Si O O Si O O O Hf O O O Hf Hf O Hf O O O O O O O O O O Hf O O O Hf O O O Hf O O O O O Hf O O O Hf O Hf O Hf Hf O Hf O O O O O Hf Hf O Hf Hf O O O Hf O Hf Hf O O Hf O O O Hf O Hf Hf O Li Li Li O Li", "tags": "000011000110111111111010000111101010110101001101010011001110000000001100122111212212122122211111112122112221221221221211122211112212211221222111111111", "positions_angstrom": [[4.75, 7.036, 8.692], [2.42, 5.132, 5.946], [0.911, 1.338, 6.211], [9.968, 1.146, 5.442], [6.295, 0.913, 12.939], [7.241, 5.561, 9.373], [4.015, 5.354, 6.323], [6.361, 6.863, 8.902], [9.177, 10.267, 5.875], [10.208, 7.923, 9.803], [4.925, 2.8, 11.784], [8.077, 5.046, 8.044], [1.766, 3.988, 12.872], [3.134, 10.191, 9.934], [5.983, 4.672, 9.998], [0.703, 8.516, 12.742], [3.253, 4.417, 10.224], [10.225, 7.244, 12.454], [4.326, 0.472, 9.116], [2.247, 8.917, 9.323], [1.927, 4.773, 9.382], [4.184, 5.686, 7.932], [3.621, 8.849, 12.742], [8.884, 2.545, 8.156], [4.571, 6.675, 5.535], [6.017, 2.934, 6.298], [1.333, 4.062, 6.539], [8.67, 1.022, 16.254], [2.234, 7.93, 12.538], [7.6, 2.896, 11.759], [3.763, 9.735, 11.399], [9.097, 10.41, 7.515], [0.614, 3.609, 11.807], [2.568, 8.235, 5.554], [4.563, 5.308, 12.295], [8.727, 3.839, 7.183], [0.465, 9.889, 11.942], [6.562, 1.275, 10.124], [7.56, 3.459, 6.094], [8.084, 4.085, 12.686], [10.188, 4.301, 6.546], [8.258, 3.692, 14.262], [1.618, 2.688, 5.705], [0.97, 7.788, 8.907], [1.66, 6.315, 9.05], [0.554, 0.68, 10.993], [4.386, 8.223, 7.631], [0.356, 2.028, 11.886], [6.209, 0.022, 7.55], [9.82, 0.703, 9.933], [0.701, 8.116, 7.372], [10.209, 9.089, 5.354], [0.694, 4.326, 10.377], [4.603, 5.21, 10.674], [6.171, 10.5, 5.92], [0.667, 1.459, 7.81], [8.288, 6.024, 10.434], [4.889, 7.9, 12.992], [4.26, 6.788, 10.213], [5.818, 1.536, 5.459], [7.659, 10.104, 5.344], [1.819, 3.884, 8.061], [4.148, 8.184, 6.009], [5.887, 1.155, 8.66], [1.2, 8.951, 6.068], [4.926, 4.071, 5.906], [9.696, 1.158, 8.4], [5.078, 9.391, 5.419], [9.756, 4.257, 12.51], [6.272, 1.907, 11.654], [1.77, 10.483, 6.08], [5.759, 2.565, 7.869], [1.301, 6.767, 17.059], [4.097, 2.612, 21.114], [0.097, 9.616, 19.526], [3.845, 4.67, 17.375], [3.691, 1.706, 14.009], [7.315, 8.432, 16.124], [6.763, 7.862, 20.011], [9.036, 7.23, 16.436], [4.1, 6.111, 21.113], [2.954, 0.863, 21.536], [9.15, 1.308, 17.744], [5.396, 7.861, 21.484], [0.208, 5.638, 14.91], [0.099, 6.114, 19.525], [5.347, 9.615, 19.527], [1.053, 4.355, 17.914], [0.144, 4.362, 21.48], [7.873, 2.612, 19.722], [7.875, 6.112, 19.72], [2.384, 5.218, 16.261], [6.594, 7.712, 17.831], [7.532, 7.576, 14.27], [4.305, 0.761, 16.521], [5.26, 6.093, 17.477], [3.32, 9.561, 14.181], [3.528, 5.326, 14.56], [8.203, 4.362, 21.533], [10.14, 5.898, 17.495], [5.344, 2.613, 19.527], [2.955, 7.863, 21.535], [5.558, 3.31, 14.712], [9.238, 4.193, 16.534], [0.094, 2.611, 19.523], [9.349, 2.611, 21.11], [2.953, 4.363, 21.538], [1.991, 0.815, 10.292], [5.395, 4.361, 21.483], [9.351, 9.611, 21.114], [7.209, 1.78, 16.003], [9.348, 6.111, 21.111], [0.147, 0.863, 21.483], [7.136, 3.875, 16.032], [1.512, 4.362, 20.01], [2.625, 9.613, 19.723], [10.333, 3.684, 14.667], [5.347, 6.112, 19.526], [8.472, 9.976, 15.909], [6.245, 5.775, 15.656], [1.674, 1.099, 17.884], [8.205, 0.864, 21.538], [4.099, 9.613, 21.112], [6.762, 0.862, 20.012], [0.312, 8.72, 14.318], [3.865, 9.398, 16.06], [5.779, 6.329, 13.74], [1.49, 3.389, 15.717], [2.622, 2.613, 19.725], [2.626, 6.111, 19.724], [3.872, 3.495, 13.404], [5.395, 0.864, 21.485], [1.512, 0.862, 20.008], [9.56, 7.206, 14.41], [9.896, 1.785, 15.432], [7.874, 9.613, 19.73], [1.514, 7.862, 20.009], [5.731, 9.493, 15.426], [8.205, 7.86, 21.537], [0.146, 7.864, 21.482], [6.761, 4.362, 20.009], [6.652, 4.472, 17.85], [5.428, 1.201, 14.789], [0.37, 2.379, 17.418], [7.21, 5.408, 12.755], [3.771, 2.1, 17.921], [9.996, 6.34, 10.824], [8.41, 7.875, 9.906], [4.012, 7.475, 16.665], [2.578, 6.038, 13.023]]}, "run_times": ["melt and quench of 2 cells with the learned potential PET-MAD, 64 runs (150 atoms): 2,123 to 4,184 s each on 4 vCPUs (AMD EPYC, Intel Xeon).", "r²SCAN relaxation, 127 runs (150 atoms): 63 to 584 s each on 16 vCPUs (AMD EPYC, Intel Xeon).", "HSE06 single point, 4 runs (150 atoms): 293 to 664 s each on 16 vCPUs (AMD EPYC)."]}